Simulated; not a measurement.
{"formula": "Cs2CoSe2", "space_group": "Ibam", "property": "relaxed structure and formation energy", "method": {"name": "r²SCAN+rVV10", "program": "dft", "known_error": "On compounds with a large volume per atom in our tests, it missed measured formation enthalpies by 0.06 eV per atom and volumes by 1.7% on average. Its competing phases and elements may have used any of our builds. Put on one zero, their energies agreed within 0.13 meV per atom in nine of ten, but about one magnetic run in fifty ended in another state."}, "notes": ["A learned potential took the relaxation's first steps, and DFT finished it. No distortion of lower symmetry was looked for, except any that an order of spins or orbitals brings, so the crystal may be unstable against one.", "The hull is built from a list of measured and predicted phases of these elements, in the same method. Most of those were relaxed by a learned potential and then loosely by DFT, which in a few left the potential's cell as it was.", "In our tests the cohesive energies of 22 transition metals missed by 0.4 eV per atom on average, and a compound carries its elements' errors in proportion.", "Our list of phases has no other structure of this formula, so none was compared.", "Its gap is called direct or indirect in the zone of the magnetic cell, which is twice as large as the crystal's primitive cell and folds its bands.", "Without a U, the gap in r²SCAN+rVV10 of a compound with moments on an open d shell can be several times too narrow.", "r²SCAN+rVV10 can choose the wrong magnetic order, or give one to a crystal that really has none."], "structure": {"cell": {"a": 7.385, "b": 14.222, "c": 6.523}, "sites": [["Cs", "8j", 0.1642, 0.3513, 0], ["Co", "4a", 0, 0, 0.25], ["Se", "8j", 0.1698, 0.0936, 0]], "relaxed_in": "r²SCAN+rVV10", "before_relaxation": {"source": "a calculated one from the Materials Project", "space_group": "Ibam", "cell": {"a": 7.559, "b": 14.455, "c": 6.646}, "sites": [["Cs", "8j", 0.1731, 0.3542, 0], ["Co", "4a", 0, 0, 0.25], ["Se", "8j", 0.1639, 0.0913, 0]]}}, "values": {"formation_energy_eV_per_atom": -1.017, "energy_above_hull_meV_per_atom": 0, "cohesive_energy_eV_per_atom": 3.41, "band_gap_eV": 1.51, "gap_is_direct": false, "least_direct_gap_eV": 1.53, "density_g_per_cm3": 4.68, "volume_Å3_per_atom": 34.25, "magnetic_order": "antiferromagnetic", "kind_of_order_is_decided_in_this_method": true, "net_moment_μB_per_formula_unit": 0.0, "dimensions_of_bonding": 3, "is_polar": false, "nearest_neighbours_Å": {"Co–Se": 2.45, "Cs–Se": 3.57}, "neighbours": {"Cs": "6 Se at 3.57 to 3.82 Å and 2 Co at 3.64 Å", "Co": "4 Se at 2.45 Å [CoSe₄ tetrahedron, angles 97 to 118°]", "Se": "2 Co at 2.45 Å (83° apart) and 6 Cs at 3.57 to 3.82 Å"}, "shortest_distances_of_other_pairs_Å": {"Co–Co": 3.26}, "lowest_mixture_of_other_formulas": [{"formula": "Cs2Co3Se4", "space_group": "Ibam", "share_of_atoms": 0.6, "formation_energy_eV_per_atom": -0.745, "structure_is_by_analogy": true}, {"formula": "Cs2Se", "space_group": "Pnma", "share_of_atoms": 0.4, "formation_energy_eV_per_atom": -1.319, "structure_is_from": "the Materials Project"}], "energy_above_that_mixture_meV_per_atom": -42}, "notes_on_the_results": {"notes": ["Through its 4 Se, Co shares edges with 2 Co. That count leaves out Cs.", "The formation energy is relative to bcc Cs, ferromagnetic fcc Co (lower in r²SCAN+rVV10 than its usual form) and trigonal Se.", "The relaxed crystal is itself among the listed phases, one from the Materials Project, and the Materials Project or the COD lists a sample in its space group."]}, "run_times": {"relaxation_and_ground_state": ["r²SCAN+rVV10 single point (10 atoms, 32 k-points, spin-polarised): 62 s on 4 vCPUs (AMD EPYC).", "r²SCAN+rVV10 relaxation, 2 runs (spin-polarised): 12 s (20 atoms, 18 k-points, 4 steps) and 13 s (10 atoms, 48 k-points, 5 steps) on 16 vCPUs (AMD EPYC).", "r²SCAN+rVV10 single point, 9 runs (spin-polarised): from 9 s (20 atoms, 24 k-points, light settings) to 31 s (20 atoms, 36 k-points, light settings) on 16 vCPUs, summing to 2.3 min.", "r²SCAN+rVV10 single point, 6 runs (10 atoms, light settings): from 14 s (48 k-points) to 29 s (48 k-points, spin-polarised) on 4 vCPUs (AMD EPYC), summing to 2.3 min.", "r²SCAN+rVV10 single point with band energies, 3 runs (20 atoms, 60 k-points, spin-polarised): from 21 s (bands at 20 k-points) to 33 s (bands at 31 k-points) on 16 vCPUs (AMD EPYC), summing to 86 s.", "Together these used 80 vCPU-minutes."]}}